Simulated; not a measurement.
{"formula": "Hf2RuSi2", "space_group": "Immm", "property": "Bader charges", "method": {"name": "r²SCAN, with Bader's analysis of the density", "program": "our DFT code", "known_error": "In our tests on over 100 crystals, our DFT code's and VASP's mean charges of an element differed by 0.01 e in the median, and by about 0.3 e at most, in perchlorates, where our DFT code's match a calculation with all the electrons."}, "notes": ["A Bader charge is not an oxidation state: in a salt it's usually smaller, and in an alloy it also counts how the atoms share the space.", "Our own script averages the atoms' charges, and gives any maximum of the density on a bond between two like atoms of a non-metal or metalloid to those atoms.", "Electrons between the atoms, as in an electride, count as an atom's unless the density has a maximum there.", "The values leave out spin–orbit coupling."], "caution": "The crystal's structure or ground state is in some doubt; see the notes after the results.", "values": {"mean_charges_e": {"Hf": 1.54, "Ru": -1.46, "Si": -0.81}, "mean_basin_volumes_Å3": {"Hf": 14.1, "Ru": 20.2, "Si": 16.3}}, "structure": {"cell": {"a": 3.818, "b": 5.228, "c": 8.121}, "sites": [["Hf", "4i", 0, 0, 0.2934], ["Ru", "2b", 0, 0.5, 0.5], ["Si", "4g", 0, 0.2722, 0]], "relaxed_in": "r²SCAN", "starting_structure": "a calculated one from the Alexandria database"}, "ground_state": {"method": "r²SCAN", "program": "our DFT code", "energy_above_hull_meV_per_atom": 38, "magnetic_order": "none"}, "notes_on_the_results": {"notes": ["The remaining notes are on the crystal's structure and ground state.", "Another structure of this formula, one from OQMD in space group P4/mbm, lies 23 meV per atom below the crystal."]}, "run_times": {"this_property": ["Our DFT code, r²SCAN single point with Bader charges (5 atoms, 1,080 k-points): 33 s on 4 vCPUs (Intel Xeon)."]}}